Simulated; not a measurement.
{"formula": "Ce4N2Te2S", "space_group": "C2/m", "property": "magnetic ground state among collinear orders", "method": {"name": "r²SCAN", "program": "dft", "known_error": "On compounds of Ce, Yb and the actinides in our tests, it told rightly whether a magnet has a net moment or is an antiferromagnet in 29 of 41, and gave moments to 30 of 43 that have no magnetic order. Its competing phases and elements may have used any of our builds. Put on one zero, their energies agreed within 0.13 meV per atom in nine of ten, but about one magnetic run in fifty ended in another state."}, "notes": ["The moments are spins alone, and a site's is that within a sphere whose radius is about 0.4 of its atom's shortest bond.", "A label such as Ce1 counts that element's sites, in the structure's order.", "The values with spin–orbit coupling rest on a further run, with no atom moved and the spins started along c. All the others leave it out. A small change in Ce's spin doesn't show that the coupling matters little.", "The polarisation is averaged over about 0.1 eV.", "r²SCAN leaves the 4f electron of trivalent Ce at the Fermi level, which can make an insulator a metal. A partly filled 4f shell has several states in r²SCAN, and a calculation can end in one that is up to 0.1 eV per atom above the lowest.", "r²SCAN can give a metal moments that are too large, or that the real one lacks, and can choose the wrong order.", "The moment on Ce is the spin alone, without the orbital moment, which opposes the spin and is usually larger."], "caution": "Some of these results are doubtful; see the notes after them.", "structure": {"cell": {"a": 15.593, "b": 4.105, "c": 7.59, "beta": 110.03}, "sites": [["Ce", "4i", 0.2112, 0, 0.154], ["Ce", "4i", 0.4646, 0, 0.2342], ["N", "4i", 0.3256, 0, 0.0206], ["Te", "4i", 0.1326, 0, 0.5379], ["S", "2a", 0, 0, 0]], "relaxed_in": "r²SCAN", "starting_structure": "a calculated one from the Alexandria database"}, "values": {"magnetic_order": "ferromagnetic", "kind_of_order_is_decided_in_this_method": false, "net_moment_μB_per_formula_unit": 3.92, "magnetisation_T": 0.2, "site_moments_μB": {"Ce1": 0.8, "Ce2": 0.92, "N": -0.04}, "spin_polarisation_at_fermi_level_percent": 84, "with_spin_orbit": {"sizes_of_spin_moments_μB": {"Ce": {"from": 0.79, "to": 0.9}}, "net_spin_moment_μB_per_formula_unit": 3.85}, "without_it_on_the_same_k_points": {"sizes_of_spin_moments_μB": {"Ce": {"from": 0.8, "to": 0.92}}, "net_spin_moment_μB_per_formula_unit": 3.91}, "list_of_orders": [{"order": "parallel spins", "energy_meV_per_magnetic_atom": 0}, {"order": "spins opposed in all of the Ce1–Ce1 pairs at 3.62 Å, all of the Ce1–Ce2 pairs at 3.79 Å, none of the Ce2–Ce2 pairs at 5.78 Å, none of the Ce1–Ce1 pairs at 6.19 Å and none of the Ce1–Ce2 pairs at 6.48 Å", "energy_meV_per_magnetic_atom": 2.2}, {"order": "spins opposed in half of the Ce1–Ce1 pairs at 3.62 Å, none of the Ce1–Ce2 pairs at 3.79 Å, all of the Ce2–Ce2 pairs at 5.78 Å, all of the Ce1–Ce1 pairs at 6.19 Å and half of the Ce1–Ce2 pairs at 6.48 Å", "energy_meV_per_magnetic_atom": 2.4}, {"order": "spins opposed in all of the Ce1–Ce1 pairs at 3.62 Å, none of the Ce1–Ce2 pairs at 3.79 Å, all of the Ce2–Ce2 pairs at 5.78 Å, all of the Ce1–Ce1 pairs at 6.19 Å and all of the Ce1–Ce2 pairs at 6.48 Å", "energy_meV_per_magnetic_atom": 5.4}]}, "ground_state": {"method": "r²SCAN", "program": "dft", "energy_above_hull_meV_per_atom": 0}, "notes_on_the_results": {"notes": ["By their coarse meshes of k-points, the list's energies can be several meV off.", "The magnetic order is undecided, since the lowest states are too close to rank with confidence. One of them has opposed spins and no net moment, and the values are for another. The pairs that Te or S bridges at over 140° are Ce–S–Ce at 5.78 Å (180°) and 6.19 Å (180°); and Ce–Te–Ce at 6.48 Å (140°) and 6.92 Å (177°).", "This is the lowest state found from 27 collinear starts. The list's distances and energies, per Ce, are from rougher runs with fewer k-points, on the structure relaxed from parallel spins. With the full k-points, and relaxed only where that promised a gain, the best other state lies 2.3 meV per Ce higher. The list leaves out further states, from +2.6 up.", "It isn't a half-metal: the minority spin has a gap of 1.20 eV, but the Fermi level lies 0.15 eV above it."]}}